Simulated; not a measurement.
{"formula": "BaBiO2Br", "space_group": "Cmcm", "property": "orbital make-up of the electronic states", "method": {"name": "r²SCAN, with Löwdin's projections of the states", "program": "our DFT code", "known_error": "In our tests on 61 crystals, our DFT code and VASP agreed within 0.05 eV on a centre and 1 point on a share nine times in ten, but another choice of orbitals often changes a share by 10 to 60% of itself, and typically moves a centre by 0.1 eV, or by 0.3 for an early metal's d and 0.7 for a metal's p."}, "notes": ["Our DFT code projects the states on free atoms' orbitals, made orthogonal by Löwdin's method, and our own script averages over energy, so counts and shares are approximate.", "A shell's centre is the mean energy of the middle 80% of its filled states, over all its element's atoms, and its marks are the means around their 10% and 90% points. Its count includes its share of the bonds, so a formally empty shell has one too.", "What a shell has below the lowest energy that is counted, as in the 2s bands of N, O and F, is left out, so its count can be short.", "Energies are from the valence-band top, and states are counted down to −12 eV, or −17 for Ba 5p and Bi 6s. A shell may have gaps between its marks, so its centre is a mean and needn't be a level. Weight in a distant band can pull a mark far out, and the centre too.", "The shares of the highest filled and the lowest empty state are means over any states that are degenerate with them. Those within 0.3 eV can differ, since a flatter band nearby can outweigh that state.", "The rest of the states lies in shells that aren't named, such as most elements' outer s, or in no orbital, as between the atoms. Most metals' empty p shells aren't projected on, so their neighbours' counts and shares take in part of that weight.", "The empty d shell of Ba is projected on for the shares, and not for the counts.", "The d shell of Ba is wide enough to take in part of the neighbours' states, so its weight in the filled states can be too high.", "These states are calculated without spin–orbit coupling, which would split Ba 5p, Bi 6p and Br 4p.", "The remaining notes are on the crystal's structure and ground state.", "With spin–orbit coupling a gap in r²SCAN is usually too narrow, so it needn't be nearer the real one than the gap without."], "structure": {"cell": {"a": 5.997, "b": 13.485, "c": 5.777}, "sites": [["Ba", "4c", 0, 0.1115, 0.25], ["Bi", "4c", 0, 0.4272, 0.25], ["O", "8e", 0.276, 0, 0], ["Br", "4c", 0, 0.7532, 0.25]], "relaxed_in": "r²SCAN", "starting_structure": "a calculated one from the Materials Project"}, "values": {"filled_shells": {"Ba 5p": {"electrons_per_atom": 5.9, "centre_eV": -10.92, "lower_mark_eV": -11.1, "upper_mark_eV": -10.3}, "Bi 6s": {"electrons_per_atom": 1.6, "centre_eV": -8.2, "lower_mark_eV": -9.9, "upper_mark_eV": -1.4}, "Bi 6p": {"electrons_per_atom": 1.5, "centre_eV": -2.94, "lower_mark_eV": -4.1, "upper_mark_eV": -0.8}, "O 2p": {"electrons_per_atom": 5.1, "centre_eV": -1.91, "lower_mark_eV": -4.8, "upper_mark_eV": -0.7}, "Br 4p": {"electrons_per_atom": 5.7, "centre_eV": -1.81, "lower_mark_eV": -2.7, "upper_mark_eV": -1.2}}, "shares_within_0.3_eV_of_the_valence_band_top_percent": {"O 2p": 65, "Bi 6s": 13, "Bi 6p": 11, "Br 4p": 6, "Ba 5d": 2, "the rest": 3}, "shares_within_0.3_eV_of_the_conduction_band_bottom_percent": {"Bi 6p": 53, "Ba 5d": 13, "O 2p": 5, "Br 4p": 3, "Bi 6s": 2, "the rest": 24}, "shares_of_the_highest_filled_state_percent": {"O 2p": 68, "Bi 6s": 13, "Bi 6p": 9, "Br 4p": 6, "Ba 5d": 1, "the rest": 4}, "shares_of_the_lowest_empty_state_percent": {"Bi 6p": 60, "Br 4p": 3, "Ba 5d": 3, "O 2p": 1, "the rest": 33}}, "ground_state": {"method": "r²SCAN", "program": "our DFT code", "energy_above_hull_meV_per_atom": 0, "magnetic_order": "none"}, "notes_on_the_results": {"notes": ["The highest energy at which Ba 5p holds most of the states is −10.66 eV, and the next band begins 0.70 eV above that.", "The remaining notes are on the crystal's structure and ground state.", "Without spin–orbit coupling, a wide gap in r²SCAN of an oxide of Bi is typically within about 10% of the measured edge of absorption."]}, "run_times": {"this_property": ["Our DFT code, r²SCAN single point with density of states, 2 runs (10 atoms, 5×5×5 k-mesh, 10×10×10 k-mesh for the density of states): 13 to 40 s each on 16 vCPUs.", "Of these, the runs added for the analysis of the shells (methods run: r²SCAN) used 11 vCPU-minutes.", "Of these, the runs added for the analysis of the band edges (methods run: r²SCAN) used 3.5 vCPU-minutes.", "A calculation may also rest on runs that weren't added for it."]}}